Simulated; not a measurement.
{"formula": "BaV(AsO4)2", "space_group": "C2/m", "property": "effective masses", "method": {"name": "r²SCAN+U without spin–orbit coupling or phonons, as the bare bands' conductivity masses, averaged over each edge's carriers at 300 K", "program": "The DFT code and BoltzTraP2 26.3.1"}, "notes": ["A carrier's mass is the harmonic mean over directions.", "The distance to the next band is the least at one k-point, among the states within 0.1 eV of the edge.", "The masses are averaged over magnetic domains.", "The moments are held in their order, which a real crystal may have lost at 300 K. Another order, even of nearly the same energy, can halve or double a heavy mass.", "These masses can depend strongly on the U, and with the same U two codes differed by a quarter in one of our tests. Real carriers in such a crystal may hop as small polarons, which are left out.", "The remaining notes are on the crystal's structure and ground state.", "r²SCAN+U can choose the wrong magnetic order, or give one to a crystal that really has none.", "A U can give moments to a compound with one d electron that really has none, as it does the metal SrVO₃, and VO₂, whose ions really pair."], "caution": "Some of these results are doubtful; see the notes after them.", "values": {"electron_mass_mₑ": 9.3, "electron_masses_by_direction_mₑ": {"along a": 5.2, "along b": 9.1, "normal to the ab plane": 48}, "electron_density_of_states_mass_mₑ": 9.2, "effective_density_of_conduction_states_at_300_K_per_cm3": 7e+20, "distance_to_the_next_conduction_band_of_its_spin_eV": 0.05, "hole_mass_mₑ": 5.0, "hole_masses_by_direction_mₑ": {"along b": 3.5, "normal to the ab plane": 4.6, "along a": 10}, "hole_density_of_states_mass_mₑ": 4.4, "effective_density_of_valence_states_at_300_K_per_cm3": 2.3e+20, "distance_to_the_next_valence_band_of_its_spin_eV": 0.95}, "structure": {"cell": {"a": 8.203, "b": 5.435, "c": 7.796, "beta": 95.17}, "sites": [["Ba", "2a", 0, 0, 0], ["V", "2c", 0, 0, 0.5], ["As", "4i", 0.3732, 0, 0.7], ["O", "4i", 0.2274, 0, 0.5316], ["O", "4i", 0.3124, 0, 0.8973], ["O", "8j", 0.0087, 0.2455, 0.3178]], "relaxed_in": "r²SCAN+U (U = 1 eV on V)", "starting_structure": "a calculated one from the Alexandria database"}, "ground_state": {"method": "r²SCAN+U", "program": "dft", "energy_above_hull_meV_per_atom": 0, "magnetic_order": "antiferromagnetic"}, "notes_on_the_results": {"notes": ["The gap of these bands, 1.43 eV, is well under HSE06's, 3.05, but HSE06 can overstate the gaps of such compounds, so either may be the nearer.", "The magnetic cell is twice as large as the crystal's primitive cell. That folds the bands, so the next band can be the same one, brought from another wavevector."], "on_the_method": {"known_error": "We have no test on magnets or on bands as narrow as its electrons' and holes', whose masses depend strongly on the functional and the U, and whose real carriers often hop as small polarons."}}, "run_times": {"this_property": ["r²SCAN+U single point with band energies, 4 runs (24 atoms, 120 k-points, spin-polarised): from 44 s (bands at 82 k-points) to 1.8 min (bands at 304 k-points) on 16 vCPUs (AMD EPYC), summing to 5.9 min.", "BoltzTraP2, band interpolation and Boltzmann transport (24 atoms, 6 bands, 346 irreducible k-points): 3 s on 4 vCPUs (AMD EPYC).", "Together these used 95 vCPU-minutes."]}}